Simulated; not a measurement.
{"formula": "Pd6CuSb2", "space_group": "C2/m", "property": "electric field gradients and quadrupole couplings", "method": {"name": "r²SCAN", "program": "our DFT code", "known_error": "In our tests on 74 crystals, 83 quadrupole couplings of various elements lay typically 10% from the measured ones, and within 25% four times in five, though small ones can be far off."}, "notes": ["The gradients are for atoms at rest. Vzz is the tensor's principal value of largest size. A coupling is the size of eQVzz/h, for the isotope's tabulated quadrupole moment Q (Stone, IAEA, INDC(NDS)-0833, 2021). A site's number counts its element's sites in the structure's order.", "Spin–orbit coupling is left out, which can move the gradients at and beside Sb. In our tests it moved some heavy elements' by next to nothing, and Bi's in Bi₂Se₃ by over half."], "caution": "Some of these results are doubtful; see the notes after them.", "values": {"sites": {"Pd1": {"Vzz_1e21_V_per_m2": 3.89, "asymmetry": 0.69, "isotope": "105Pd", "quadrupole_coupling_size_MHz": 62.1, "highest_NQR_line_MHz": 17.3}, "Pd2": {"Vzz_1e21_V_per_m2": 4.43, "asymmetry": 0.68, "isotope": "105Pd", "quadrupole_coupling_size_MHz": 70.7, "highest_NQR_line_MHz": 19.7}, "Pd3": {"Vzz_1e21_V_per_m2": 3.98, "asymmetry": 0.73, "isotope": "105Pd", "quadrupole_coupling_size_MHz": 63.6, "highest_NQR_line_MHz": 17.6}, "Cu": {"Vzz_1e21_V_per_m2": 2.69, "asymmetry": 0.84, "Vzz_axis": "at 61° to its shortest bond (to Pd)", "isotope": "63Cu", "quadrupole_coupling_size_MHz": 14.3, "highest_NQR_line_MHz": 7.94}, "Sb": {"Vzz_1e21_V_per_m2": 4.85, "asymmetry": 0.48, "isotope": "121Sb", "quadrupole_coupling_size_MHz": 63.7, "highest_NQR_line_MHz": 18.3}}}, "structure": {"cell": {"a": 8.554, "b": 4.172, "c": 8.244, "beta": 103.92}, "sites": [["Pd", "4i", -0.0007, 0, 0.682], ["Pd", "4i", 0.3358, 0, 0.4362], ["Pd", "4i", 0.3489, 0, 0.087], ["Cu", "2a", 0, 0, 0], ["Sb", "4i", 0.3212, 0, 0.7577]], "relaxed_in": "r²SCAN", "starting_structure": "a calculated one from the Alexandria database"}, "ground_state": {"method": "r²SCAN", "program": "our DFT code", "energy_above_hull_meV_per_atom": 37, "magnetic_order": "none"}, "notes_on_the_results": {"notes": ["By Löwdin's projections, Cu's d orbitals hold 9.81 electrons, and dxy + dx²−y² − (dxz + dyz)/2 − dz² is −0.01, with z along the axis of Vzz. These counts move charge from anions to cations, so they compare only between sites with like neighbours, and to about 0.03 electron. A positive imbalance makes Vzz more positive, but uneven p orbitals, which aren't counted, often outweigh it.", "The gradient at Pd1, Pd2 and Pd3 is what is left of large parts that cancel. In our repeats of gradients over 0.3 × 10²¹ V/m² that passed our other checks, our DFT code's and VASP's sizes differed by over a quarter at 3 of 36 sites of Pd and 12 of 55 of Pt.", "At Pd1, Pd2, Pd3 and Sb, a coarser mesh of k-points may change the gradient by up to a quarter, or by 0.04 × 10²¹ V/m² where it is small.", "Where the asymmetry is near 1, Vzz's sign and axis say little."]}, "run_times": {"this_property": ["Our DFT code, r²SCAN single point with electric field gradients, 2 runs (9 atoms): 24 s (1,296 k-points) and 42 s (2,800 k-points) on 16 vCPUs (AMD EPYC).", "Our DFT code, r²SCAN single point (9 atoms, 576 k-points): 17 s on 16 vCPUs (AMD EPYC).", "Together these used 22 vCPU-minutes."]}}